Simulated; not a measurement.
{"formula": "RuAs2", "space_group": "Pnnm", "property": "Seebeck coefficient against doping and temperature", "of": {"carriers": "electrons"}, "method": {"name": "Boltzmann equation at a constant relaxation time, on r²SCAN's bands with spin–orbit coupling", "program": "The DFT code and BoltzTraP2 26.3.1", "known_error": "In our tests on 18 doped crystals with gaps under 1 eV in r²SCAN, it missed 76 measured coefficients by 24 μV/K in the median, and nine in ten by under 100."}, "notes": ["BoltzTraP2 interpolated the bands from 594 k-points that symmetry leaves distinct, and misses further points near the edges by about 1 meV.", "Each mass is that of one parabolic band with as many electrons and the same conductivity or Seebeck coefficient. Those are of the electrons alone, and count the undoped crystal's own among them.", "The values without an axis are for grains of all orientations side by side.", "While one sign of carrier conducts, the coefficient depends on how the relaxation time changes with energy, and not on its length. The second set of values has scattering in proportion to the density of states, which in doped crystals missed measurements by more, nearly always falling short, and sometimes had the wrong sign.", "Doping only moves the Fermi level in the static crystal's bands, which is crude at 10²¹ per cm³. Phonon drag and polarons are left out, and whether the crystal can be so doped or so heated isn't calculated."], "caution": "Some of these results are doubtful; see the notes after them.", "values": {"net_doping_per_cm3": [1e+18, 1e+19, 1e+20, 1e+21], "seebeck_coefficient_microvolt_per_K": {"300 K": [-543, -346, -162, -47], "600 K": [-321, -433, -247, -102], "900 K": [-5, -194, -302, -149]}, "seebeck_coefficient_with_scattering_by_density_of_states_microvolt_per_K": {"300 K": [-494, -298, -124, -19], "600 K": [-377, -382, -195, -42], "900 K": [-185, -277, -237, -72]}, "seebeck_coefficient_by_axis_microvolt_per_K": {"a": {"300 K": [-534, -337, -153, -38], "600 K": [-352, -418, -230, -81], "900 K": [-41, -210, -279, -125]}, "b": {"300 K": [-563, -366, -181, -58], "600 K": [-113, -454, -274, -125], "900 K": [196, -32, -326, -174]}, "c": {"300 K": [-548, -351, -167, -50], "600 K": [-389, -441, -254, -108], "900 K": [-113, -272, -313, -157]}}, "conductivity_over_relaxation_time_1e18_per_ohm_m_s": {"300 K": [0.036, 0.36, 3.5, 32], "600 K": [0.056, 0.35, 3.4, 32], "900 K": [0.59, 0.68, 3.3, 31]}, "conductivity_over_relaxation_time_by_axis_1e18_per_ohm_m_s": {"a": {"300 K": [0.054, 0.54, 5.1, 37], "600 K": [0.073, 0.47, 4.5, 35], "900 K": [0.68, 0.81, 4.1, 33]}, "b": {"300 K": [0.014, 0.14, 1.5, 19], "600 K": [0.031, 0.16, 1.6, 20], "900 K": [0.46, 0.45, 1.8, 20]}, "c": {"300 K": [0.041, 0.41, 4.1, 41], "600 K": [0.063, 0.41, 4.1, 41], "900 K": [0.62, 0.77, 4.1, 41]}}, "undoped_seebeck_coefficient_microvolt_per_K": {"300 K": 313, "600 K": 92, "900 K": 21}, "undoped_seebeck_coefficient_with_scattering_by_density_of_states_microvolt_per_K": {"300 K": 422, "600 K": -81, "900 K": -169}, "undoped_seebeck_coefficient_by_axis_microvolt_per_K": {"a": {"300 K": 144, "600 K": 28, "900 K": -18}, "b": {"300 K": 734, "600 K": 353, "900 K": 220}, "c": {"300 K": 220, "600 K": -18, "900 K": -90}}, "undoped_conductivity_over_relaxation_time_1e18_per_ohm_m_s": {"300 K": 5e-05, "600 K": 0.045, "900 K": 0.59}, "undoped_conductivity_over_relaxation_time_by_axis_1e18_per_ohm_m_s": {"a": {"300 K": 6.2e-05, "600 K": 0.056, "900 K": 0.68}, "b": {"300 K": 3.6e-05, "600 K": 0.033, "900 K": 0.47}, "c": {"300 K": 5.1e-05, "600 K": 0.046, "900 K": 0.62}}, "undoped_carriers_of_each_sign_per_cm3": {"300 K": 510000000000000.0, "600 K": 6e+17, "900 K": 9.2e+18}, "fermi_level_above_the_conduction_band_bottom_eV": {"300 K": [-0.1, -0.04, 0.04, 0.23], "600 K": [-0.24, -0.13, 0.0, 0.22], "900 K": [-0.25, -0.22, -0.06, 0.19]}, "conductivity_mass_in_electron_masses": {"300 K": [0.78, 0.78, 0.8, 0.87], "600 K": [0.81, 0.82, 0.82, 0.88], "900 K": [0.85, 0.85, 0.85, 0.9]}, "seebeck_mass_in_electron_masses": {"300 K": [1.5, 1.5, 1.5, 1.6], "600 K": [1.5, 1.5, 1.5, 1.8], "900 K": [1.7, 1.7, 1.7, 2.0]}, "highest_power_factor_over_relaxation_time_1e10_W_per_m_K2_s": {"300 K": 9.5, "600 K": 33, "900 K": 70}, "doping_at_that_power_factor_per_cm3": {"300 K": 2e+20, "600 K": 1e+21, "900 K": 1e+21}, "seebeck_coefficient_at_that_power_factor_microvolt_per_K": {"300 K": -133, "600 K": -102, "900 K": -149}, "gap_of_these_bands_eV": 0.58}, "structure": {"cell": {"a": 5.435, "b": 6.202, "c": 3.001}, "sites": [["Ru", "2a", 0, 0, 0], ["As", "4g", 0.1708, 0.3668, 0]], "relaxed_in": "r²SCAN", "starting_structure": "a measured one from the Crystallography Open Database"}, "ground_state": {"method": "r²SCAN", "program": "dft", "energy_above_hull_meV_per_atom": 0, "magnetic_order": "none"}, "notes_on_the_results": {"notes": ["The undoped crystal's own electrons and holes change the coefficient by 10 μV/K or more up to 10¹⁸ per cm³ at 600 K and up to 10¹⁹ at 900 K, and the second set's often at heavier doping and lower temperature too. Those values hang on the gap, and on giving electrons and holes the same relaxation time. r²SCAN usually makes a gap too narrow. HSE06 gives these bands a gap of 0.97 eV.", "The bands have a gap of 0.58 eV, against a gap of 0.57 eV without spin–orbit coupling.", "Within 0.3 eV of their bottom, the conduction bands have minima at a point near k = (0, 0, 0.24) (2 valleys). Here k is in the reciprocal axes of the conventional cell. Valleys with a barrier of under 15 meV between them count as one.", "The undoped values hang on the gap, and the coefficient above all on the assumption that electrons and holes have the same relaxation time. At 600 and 900 K the two sets disagree even in its sign, so the bands alone don't settle it. At 300 K they hold only for a perfect crystal, since a real one's defects can outnumber so few carriers. At 300 K the coefficient can be tens of μV/K off, since the sums count no state over 18 kT from the Fermi level.", "The highest power factor is sought among the dopings of 10¹⁷ to 10²¹ per cm³ that give the coefficient the carriers' own sign, and leave the Fermi level within 0.5 eV of the gap. At 600 and 900 K it is still rising at one of those limits.", "The remaining notes are on the crystal's structure and ground state.", "At its size, the gap in r²SCAN is typically 20 to 40% too narrow, by our tests, and can be under half the real one."]}, "run_times": {"this_property": ["r²SCAN+SOC single point with band energies, 4 runs (6 atoms, 168 k-points): from 9 s (bands at 55 k-points) to 25 s (bands at 295 k-points) on 16 vCPUs (AMD EPYC), summing to 65 s.", "BoltzTraP2, band interpolation and Boltzmann transport (6 atoms, 8 bands, 594 irreducible k-points): 31 s on 4 vCPUs (Intel Xeon).", "BoltzTraP2, band interpolation and search for valleys (6 atoms, 8 bands, 594 irreducible k-points): 27 s on 4 vCPUs (Intel Xeon).", "Together these used 21 vCPU-minutes."]}}